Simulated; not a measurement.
{"formula": "TiH2", "space_group": "Fm-3m", "property": "relaxed structure and ground state", "method": {"name": "optB88-vdW", "program": "VASP 6.6.1", "in_general": "The crystal is relaxed with density functional theory in VASP, a plane-wave PAW code, using optB88-vdW, a nonlocal van der Waals functional, with spin. DFT starts from a learned potential's guess (PET-MAD or PET-OMat) where that lies near the starting structure, and from the starting structure too where the guess goes far. A few collinear magnetic orders are tried wherever a moment survives, and the relaxation keeps the starting symmetry unless such an order lowers it. All this is at 0 K, for perfectly ordered crystals, without zero-point energy, spin–orbit coupling or a Hubbard U. VASP gives the energies, forces and stresses, and our own optimiser moves the atoms and the cell, with the stress corrected for the finite cutoff."}, "values": {"volume_Å3_per_atom": 7.19, "density_g_per_cm3": 3.84, "formation_energy_eV_per_atom": -0.525, "band_gap_eV": 0.0, "magnetic_order": "none"}, "structure": {"cell": {"a": 4.419}, "sites": [["Ti", "4a", 0, 0, 0], ["H", "8c", 0.25, 0.25, 0.25]], "relaxed_in": "optB88-vdW", "starting_structure": "a calculated one from the Materials Project", "before_relaxation": {"space_group": "Fm-3m", "cell": {"a": 4.409}, "sites": [["Ti", "4a", 0, 0, 0], ["H", "8c", 0.25, 0.25, 0.25]]}}, "measured": ["Measured at an unlisted temperature, in space group I4/mmm: a = 3.193 Å and c = 4.267 Å (Yakel, Acta Crystallographica 11, 46, 1958; COD 2310984). That crystal had deuterium in place of hydrogen. The relaxed volume is 0.8% smaller. The relaxed crystal is more symmetric than the measured one: its cell's shape differs by strains of up to 3.8%."], "notes_on_the_results": {"notes": ["Relaxed TiH₂: space group Fm-3m, 3 atoms in the primitive cell, 7.19 Å³ per atom, 3.84 g/cm³", "Neighbours: Ti has 8 H at 1.91 Å and 12 Ti at 3.12 Å [TiH₈ cube]. H has 4 Ti at 1.91 Å.", "Formation energy: −0.525 eV per atom, from hcp Ti (space group P6_3/mmc) and H₂ molecules.", "Magnetism: no moments. Weak ones appear on a coarse mesh of k-points, but not on the finest.", "Band gap (optB88-vdW): none, so it is a metal. The density of states at the Fermi level, averaged over about 0.1 eV, is 0.71 per eV per atom."]}, "run_times": {"this_calculation": ["The learned potential PET-MAD, first guess at the structure, which DFT may not use (3 atoms): 11 s on 4 vCPUs (AMD EPYC).", "VASP, optB88-vdW single point, 3 runs (3 atoms, light settings): from 9 s (10×10×10 k-mesh) to 17 s (10×10×10 k-mesh, spin-polarised) on 16 vCPUs (AMD EPYC), summing to 43 s.", "The learned potential PET-OMat, finite-difference Hessian to precondition DFT's relaxation, 4 runs (3 atoms): 8 to 10 s each on 4 vCPUs (AMD EPYC), summing to 36 s.", "VASP, optB88-vdW relaxation, 4 runs (3 atoms, 3 steps): from 48 s (10×10×10 k-mesh, spin-polarised) to 86 s (17×17×17 k-mesh, spin-polarised) on 16 vCPUs (AMD EPYC), summing to 4.5 min.", "VASP, optB88-vdW single point with band energies (3 atoms, 2,000 k-points, bands at 177 k-points): 20 s on 16 vCPUs (AMD EPYC).", "Together these used 93 vCPU-minutes."]}}